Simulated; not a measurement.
{"formula": "Y2Mo2O7", "space_group": "I4_1/a", "property": "band gap", "method": {"name": "HSE06, without phonons or spin–orbit coupling", "program": "dft", "known_error": "In our one test on a magnet of a 4d or 5d metal HSE06's gap was about 2 eV wider than the measured one, and in 44 magnetic insulators of 3d metals it missed by 0.7 eV on average."}, "notes": ["The least direct gap is taken within one spin.", "HSE06's band edges were sought on its k-mesh, at points where the ground state's bands lie at or near their edges, and where its own levels pointed to a narrower gap. So a place that symmetry doesn't fix is usually taken from those bands, and is only rough.", "An atomic sphere holds only a third to three quarters of a 4d or 5d ion's spin.", "Coordinates of k are in the reciprocal axes of the conventional cell.", "The remaining notes are on the crystal's structure and ground state.", "The gap in r²SCAN+U may be too narrow, but a U on Mo or W can also open a gap in a crystal that is really a metal.", "r²SCAN+U can choose the wrong magnetic order, or give one to a crystal that really has none.", "With a U, an order of the d orbitals can distort a crystal far more than it really does."], "caution": "Some of these results are doubtful; see the notes after them.", "values": {"band_gap_eV": 0.96, "gap_type": "indirect", "valence_top_at": "near k = (0.67, 0.28, 0)", "conduction_bottom_at": "Γ", "least_direct_gap_eV": 1.44, "least_direct_gap_at": "near k = (0.22, 0.62, 0)", "sizes_of_the_largest_moments_within_atomic_spheres_μB": {"Mo": 1.12}}, "structure": {"origin_choice": 2, "cell": {"a": 7.288, "c": 10.278}, "sites": [["Y", "8c", 0, 0, 0], ["Mo", "8d", 0, 0, 0.5], ["O", "4a", 0, 0.25, 0.125], ["O", "8e", 0, 0.25, 0.413], ["O", "16f", 0.2102, 0.0337, 0.6334]], "relaxed_in": "r²SCAN+U (U = 2.7 eV on Mo)", "starting_structure": "a measured one from the Crystallography Open Database"}, "ground_state": {"method": "r²SCAN+U", "program": "dft", "energy_above_hull_meV_per_atom": 0, "band_gap_eV": 0.87, "magnetic_order": "ferromagnetic"}, "notes_on_the_results": {"notes": ["Both edges belong to the majority spin.", "HSE06 can hold up moments and open a false gap in a compound of a 4d or 5d metal that is really a metal, as many ruthenates and molybdates are.", "The remaining notes are on the crystal's structure and ground state.", "The crystal's relaxation began in space group Fd-3m with 22 atoms in the primitive cell, and didn't keep that symmetry."]}, "run_times": {"this_property": ["HSE06 single point with band energies, 2 runs (22 atoms, 3×3×3 k-mesh, bands at 2 k-points, spin-polarised): 65 s to 1.9 min each on 16 vCPUs (AMD EPYC).", "PBEsol+U single point, 2 runs (22 atoms, 2×2×2 k-mesh, spin-polarised): 9 to 13 s each on 4 vCPUs.", "PBEsol+U search for the lowest filling of the orbitals (22 atoms, 2×2×2 k-mesh, spin-polarised, light settings): 68 s on 4 vCPUs (Intel Xeon).", "Together these used 53 vCPU-minutes."]}}